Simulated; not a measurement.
{"formula": "SbPF6", "space_group": "Pm", "property": "lattice thermal conductivity", "of": {"temperature_K": 300}, "method": {"name": "harmonic phonons by finite displacements in r²SCAN+rVV10", "program": "Our DFT code for the forces and phonopy 4.13 for the interpolation, with our own scripts for the force constants and sums", "known_error": "In our tests of r²SCAN, 11 of 136 crystals with a measured structure had an imaginary mode, and in 7 crystals whose lowest mode was at 20i to 73i cm⁻¹, VASP's lay within 9 cm⁻¹ of it."}, "notes": ["Wavevectors q are in the reciprocal axes of the conventional cell.", "The values leave out spin–orbit coupling.", "The remaining notes are on the crystal's structure and ground state.", "The gap of a halide in r²SCAN+rVV10 is typically 25 to 35% too narrow, by our tests."], "caution": "Some of these results are doubtful; see the notes after them.", "values": {"conductivity_W_per_m_K": null}, "structure": {"cell": {"a": 4.428, "b": 7.92, "c": 4.208, "beta": 118.69}, "sites": [["Sb", "1a", 0, 0, 0], ["P", "1b", 0.4557, 0.5, 0.4587], ["F", "1a", 0.8952, 0, 0.4393], ["F", "1b", 0.794, 0.5, 0.4208], ["F", "2c", 0.2662, 0.3523, 0.1765], ["F", "2c", 0.6457, 0.1684, 0.8151]], "relaxed_in": "r²SCAN+rVV10", "starting_structure": "a calculated one from the Open Quantum Materials Database"}, "ground_state": {"method": "r²SCAN+rVV10", "program": "our DFT code", "energy_above_hull_meV_per_atom": 54, "magnetic_order": "none"}, "notes_on_the_results": {"notes": ["No conductivity was calculated, since the Boltzmann equation needs every phonon to be real.", "There are imaginary modes at 5 of the 8 wavevectors that were calculated. The lowest calculated mode is 36i cm⁻¹ at q = (1/2, 0, 1/2). It has 100% of its kinetic energy on F. F moves furthest. So the crystal would distort at 0 K, unless zero-point motion prevents it. Heat can make such a structure stable, which harmonic phonons can't show.", "The remaining notes are on the crystal's structure and ground state.", "The crystal's relaxation moved far from the starting structure."]}, "run_times": {"this_property": ["Our DFT code, r²SCAN+rVV10 single point, 119 runs: from 11 s (8 atoms, 96 k-points) to 42 s (16 atoms, 48 k-points) on 4 vCPUs, summing to 47 min.", "Our DFT code, r²SCAN DFPT permittivity and Born charges with their ground state (8 atoms, 81 k-points, further k-points of its own for the field's response): 7 s on 16 vCPUs (AMD EPYC).", "phonopy, phonon spectrum and thermal properties from given force constants (8 atoms): 2 s on 4 vCPUs (Intel Xeon).", "phonopy, phonon density of states from given force constants (8 atoms): 2 s on 4 vCPUs (Intel Xeon).", "Together these used 3.2 vCPU-hours."]}}